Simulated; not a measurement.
{"formula": "Y6AgGe2", "space_group": "P-62m", "property": "Bader charges", "method": {"name": "r²SCAN, with Bader's analysis of the density", "program": "our DFT code", "known_error": "In our tests on over 100 crystals, our DFT code's and VASP's mean charges of an element differed by 0.01 e in the median, and by about 0.3 e at most, in perchlorates, where our DFT code's match a calculation with all the electrons."}, "notes": ["Sites are numbered by element in the order of the structure's list, and are given only where an element's atoms differ by 0.05 e or more.", "A Bader charge is not an oxidation state: in a salt it's usually smaller, and in an alloy it also counts how the atoms share the space.", "Our own script averages the atoms' charges, and gives any maximum of the density on a bond between two like atoms of a non-metal or metalloid to those atoms.", "Electrons between the atoms, as in an electride, count as an atom's unless the density has a maximum there.", "The remaining notes are on the crystal's structure and ground state.", "r²SCAN can give a metal moments that are too large, or that the real one lacks, and can choose the wrong order."], "values": {"mean_charges_e": {"Y": 1.26, "Ag": -2.77, "Ge": -2.41}, "charges_of_unlike_sites_e": {"Y1": 1.3, "Y2": 1.22}, "mean_basin_volumes_Å3": {"Y": 20.4, "Ag": 39.3, "Ge": 38.2}}, "structure": {"cell": {"a": 8.037, "c": 4.26}, "sites": [["Y", "3f", 0.4068, 0, 0], ["Y", "3g", 0.7351, 0, 0.5], ["Ag", "1a", 0, 0, 0], ["Ge", "2d", "1/3", "2/3", 0.5]], "relaxed_in": "r²SCAN", "starting_structure": "a calculated one from the Open Quantum Materials Database"}, "ground_state": {"method": "r²SCAN", "program": "our DFT code", "energy_above_hull_meV_per_atom": 66, "magnetic_order": "ferromagnetic"}, "run_times": {"this_property": ["Our DFT code, r²SCAN single point with Bader charges (9 atoms, 432 k-points, spin-polarised): 4.9 min on 4 vCPUs (Intel Xeon)."]}}